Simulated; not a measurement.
{"material": "Pm-3m ScPt₃(100) on P6₃/mmc NiSb(10-11)", "family": "joints between two conductors", "design": {"substrate": "NiSb", "film": "ScPt3", "fit": 1}, "method": "One abrupt interface between two stoichiometric slabs in vacuum, at 0 K, with the film strained to the substrate. Indices are on the axes of each space group's standard setting. Each crystal was relaxed beforehand in r²SCAN+rVV10 in VASP. The learned potential PET-MAD ranked its faces and endings, and with D3 chose the arrangement, and but for magnetic metals and some other magnets set the film's thinning and inner displacements and each slab's far face, which DFT holds as they are. r²SCAN+rVV10 in our DFT code (PAW, 480 eV, dipole correction) relaxed up to 6 Å on each side of the interface, and the same atoms of each slab alone, for up to three pairs of endings. The values are those of the pair with the highest work of separation less the cost of its two cuts, which is the potential's less what the bare slabs gain in DFT.", "check_against_measurements": {"summary": "The works were compared with published values for 30 pairs. The 6 pairs of solid elements, whose values rest on estimated surface energies, were 0.27 J/m² off (root mean square), but the 24 of a metal on a carbide, nitride or boride, mostly measured as liquid drops and then raised by 28% (the median by which the solid metals' calculated surface energies exceed their liquids' measured surface tensions), were 1.3 J/m² too high on average, and their differences hardly beat predicting none (1.15 against 1.26 J/m²). The work functions of 41 faces, nearly all of elements, were 0.31 eV off, and 0.11 eV too low on average. Works between other compounds, and the distance, are unchecked. About a fifth of the library was added after this comparison: most of its magnets, ordered alloys and semimetals, every crystal of over 24 atoms, and those with Pr, Nd or a noble gas.", "properties": {"work of separation": {"bar": "missed, with an error in a change of 1.18 J/m², against a bar of 0.45 and 1.44 for predicting no change", "least_change_taken_as_resolved": "1.45 J/m²"}, "contact potential": {"bar": "missed, with an error in a change of 0.41 eV, against a bar of 0.30 and 0.82 for predicting no change", "least_change_taken_as_resolved": "0.45 eV"}}}, "warnings": ["Nothing tests how far the two crystals would react in time, or whether this interface could be grown. Other faces, endings or oxygen contents can give very different values."], "substrate": {"formula": "NiSb", "space_group": "P6_3/mmc", "lattice_lengths_A": [3.915, 3.915, 5.102], "face": "(10-11)", "cells_in_the_ending": 1, "outer_planes_before_relaxing": "Ni, NiSb at 1.3 Å, Sb at 1.6 Å, Ni at 2.8 Å", "on_the_relaxed_bare_face": "each element's outermost atom lies at a depth of 0.0 Å for Ni and 0.7 Å for Sb", "bare_work_function_eV": 4.45}, "film": {"formula": "ScPt3", "space_group": "Pm-3m", "lattice_lengths_A": [3.973, 3.973, 3.973], "face": "(100)", "cells_in_the_ending": 1, "outer_planes_before_relaxing": "Pt₂, ScPt at 2.0 Å", "on_the_relaxed_bare_face": "each element's outermost atom lies at a depth of 0.0 Å for Pt and 1.9 Å for Sc", "note": "The lattice lengths are the unstrained crystal's, and the bare levels the strained film's.", "bare_work_function_eV": 5.27}, "fit": "3 cells of ScPt₃(100) on 2 of NiSb(10-11), with [010] along [1-210], in 48.0 Å² and 76 atoms; the film is strained by +2.8% and −1.5% in the plane and −0.3% along its normal", "values": {"work_of_separation_J_per_m2": 3.39, "shortest_distance_across_A": 2.52, "contact_potential_eV": 0.82}, "standard_errors": {}, "definitions": {"work_of_separation_J_per_m2": "The energy to part the interface into two relaxed slabs, with the film still strained.", "shortest_distance_across_A": "The shortest distance between an atom of the substrate and one of the film.", "contact_potential_eV": "The film's work function less the substrate's, on the bare faces that join."}, "search": ["the learned potential PET-MAD, with D3's dispersion, relaxed 32 placings of 4 pairs of endings, and has a work of separation of 3.50 J/m² for this one", "NiSb ends, before relaxing and in one cell of its face, in Ni, NiSb at 1.3 Å, Sb at 1.6 Å, Ni at 2.8 Å", "ScPt₃ ends, before relaxing and in one cell of its face, in Pt₂, ScPt at 2.0 Å"], "other_endings": ["in the same DFT with ScPt₃ ending in ScPt, Pt₂ at 2.0 Å, which ranks 0.15 J/m² behind: contact potential +0.16 eV and work of separation 3.25 J/m², with a bare work function of 4.61 eV for ScPt₃ and Pt–Ni nearest across (its joined cell's furthest atom, of Ni, moved 0.23 Å)", "in the same DFT with NiSb ending in NiSb, Sb at 0.5 Å, Ni at 1.6 Å, NiSb at 2.9 Å, which ranks 0.45 J/m² behind: contact potential +0.57 eV and work of separation 2.95 J/m², with a bare work function of 4.71 eV for NiSb and Pt–Sb nearest across (its joined cell's furthest atom, of Pt, moved 0.30 Å)"], "bonding": "shortest distance across 2.52 Å (Pt–Ni, the film's atom first); contacts within 1.17 times their covalent radii and 0.7 Å of both atoms' shortest: Pt–Ni 20.9 per nm² at 2.52–2.73 Å, Pt–Sb 8.3 per nm² at 2.59–3.03 Å", "structure": {"cell_A": [[3.915, 0.0, 0.0], [0.0, 12.251, 0.0], [0.0, 0.0, 38.4]], "symbols": "Sb Ni Sb Ni Sb Ni Sb Ni Sb Ni Sb Ni Sb Ni Sb Ni Sb Ni Sb Ni Sb Ni Sb Ni Sb Ni Sb Ni Sb Ni Sb Ni Sb Ni Sb Ni Sb Ni Sb Ni Sc Pt Pt Pt Sc Pt Pt Pt Sc Pt Pt Pt Sc Pt Pt Pt Sc Pt Pt Pt Sc Pt Pt Pt Sc Pt Pt Pt Sc Pt Pt Pt Sc Pt Pt Pt", "substrate_atoms": 40, "positions_from_the_learned_potential_A": [[1.95, 5.32, 7.12], [1.96, 0.81, 7.58], [3.91, 2.4, 7.58], [3.91, 4.74, 8.8], [1.96, 0.95, 10.02], [3.91, 2.62, 10.2], [1.95, 4.32, 10.4], [3.91, 0.5, 11.64], [0.0, 2.81, 12.79], [1.96, 4.5, 13.03], [1.96, 0.06, 13.26], [1.96, 2.37, 14.44], [1.96, 4.68, 15.61], [1.96, 0.24, 15.84], [0.0, 1.93, 16.07], [0.0, 4.24, 17.25], [1.96, 0.43, 18.43], [0.01, 2.14, 18.62], [1.96, 3.73, 18.92], [0.0, 0.01, 19.85], [3.91, 11.44, 7.12], [3.91, 6.94, 7.58], [1.96, 8.53, 7.58], [1.95, 10.87, 8.8], [3.91, 7.07, 10.02], [1.96, 8.74, 10.2], [3.91, 10.45, 10.4], [1.96, 6.62, 11.64], [1.96, 8.93, 12.79], [3.91, 10.62, 13.03], [3.91, 6.18, 13.26], [3.91, 8.5, 14.44], [0.0, 10.81, 15.61], [0.0, 6.36, 15.83], [1.96, 8.06, 16.06], [1.96, 10.36, 17.24], [0.0, 6.57, 18.41], [1.96, 8.27, 18.62], [0.01, 9.86, 18.92], [1.96, 6.12, 19.81], [1.96, 6.21, 31.28], [0.0, 4.17, 31.21], [1.96, 4.17, 29.28], [0.0, 6.22, 29.28], [1.96, 6.21, 27.29], [0.0, 4.17, 27.29], [1.96, 4.17, 25.35], [0.0, 6.21, 25.34], [1.96, 6.24, 23.37], [0.0, 4.16, 23.39], [1.96, 4.15, 21.47], [0.0, 6.22, 21.44], [1.96, 2.13, 31.28], [0.0, 0.09, 31.21], [1.96, 0.09, 29.28], [0.0, 2.13, 29.28], [1.96, 2.13, 27.29], [0.0, 0.09, 27.29], [1.96, 0.09, 25.35], [0.0, 2.13, 25.34], [1.96, 2.09, 23.33], [0.0, 0.09, 23.39], [1.96, 0.08, 21.45], [0.0, 2.14, 21.36], [1.96, 10.3, 31.28], [0.0, 8.25, 31.21], [1.96, 8.26, 29.28], [0.0, 10.3, 29.28], [1.96, 10.3, 27.29], [0.0, 8.26, 27.29], [1.96, 8.25, 25.34], [0.0, 10.3, 25.35], [1.96, 10.29, 23.37], [0.0, 8.26, 23.37], [1.96, 8.26, 21.34], [0.0, 10.28, 21.48]], "relaxed_positions_A": [[1.95, 5.32, 7.12], [1.96, 0.81, 7.58], [3.91, 2.4, 7.58], [3.91, 4.74, 8.8], [1.96, 0.95, 10.02], [3.91, 2.62, 10.2], [1.95, 4.32, 10.4], [3.91, 0.5, 11.64], [0.0, 2.81, 12.79], [1.96, 4.5, 13.03], [1.96, 0.06, 13.26], [1.96, 2.37, 14.44], [1.96, 4.67, 15.63], [1.96, 0.23, 15.85], [0.0, 1.92, 16.08], [0.0, 4.24, 17.26], [1.96, 0.44, 18.45], [0.0, 2.14, 18.64], [1.96, 3.73, 18.92], [0.0, -0.0, 19.86], [3.91, 11.44, 7.12], [3.91, 6.94, 7.58], [1.96, 8.53, 7.58], [1.95, 10.87, 8.8], [3.91, 7.07, 10.02], [1.96, 8.74, 10.2], [3.91, 10.45, 10.4], [1.96, 6.62, 11.64], [1.96, 8.93, 12.79], [3.91, 10.62, 13.03], [3.91, 6.18, 13.26], [3.91, 8.5, 14.44], [0.0, 10.8, 15.64], [0.0, 6.35, 15.84], [1.96, 8.05, 16.07], [1.96, 10.37, 17.27], [0.0, 6.57, 18.45], [1.96, 8.26, 18.63], [0.0, 9.83, 18.95], [1.96, 6.11, 19.85], [1.96, 6.19, 31.3], [0.0, 4.15, 31.23], [1.96, 4.15, 29.3], [0.0, 6.19, 29.3], [1.96, 6.19, 27.31], [0.0, 4.15, 27.31], [1.96, 4.15, 25.35], [0.0, 6.19, 25.35], [1.96, 6.21, 23.4], [0.0, 4.15, 23.39], [1.96, 4.11, 21.48], [0.0, 6.2, 21.44], [1.96, 2.11, 31.3], [0.0, 0.06, 31.23], [1.96, 0.06, 29.3], [0.0, 2.11, 29.3], [1.96, 2.1, 27.31], [0.0, 0.07, 27.31], [1.96, 0.06, 25.35], [0.0, 2.11, 25.35], [1.96, 2.08, 23.36], [0.0, 0.07, 23.4], [1.96, 0.06, 21.46], [0.0, 2.09, 21.37], [1.96, 10.27, 31.3], [0.0, 8.23, 31.23], [1.96, 8.23, 29.3], [0.0, 10.28, 29.3], [1.96, 10.27, 27.31], [0.0, 8.23, 27.31], [1.96, 8.23, 25.35], [0.0, 10.27, 25.36], [1.96, 10.27, 23.4], [0.0, 8.23, 23.37], [1.96, 8.23, 21.35], [0.0, 10.27, 21.5]], "largest_force_eV_per_A": 0.009}, "run_times": ["structure search with the learned potential PET-MAD and D3 (76 atoms): 134 s on 16 vCPUs (AMD EPYC).", "r²SCAN+rVV10 relaxation of a slab in our DFT code, 7 runs (36 to 76 atoms): 40 to 301 s each on 16 vCPUs (Intel Xeon).", "r²SCAN+rVV10 single point of a slab in our DFT code, 7 runs (36 to 76 atoms): 27 to 367 s each on 16 vCPUs (Intel Xeon)."]}